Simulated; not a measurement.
{"reaction": "TiF3Cl → TiF3 + Cl", "what": "Loss of Cl from chlorotrifluorotitanium as a radical, in the gas", "about": "Each species is calculated as one uncharged molecule in vacuum, in its lowest form found, whatever its form in a real solid, liquid or vapour. Molecules are chosen to fill series, and some have never been made.", "series": ["Loss of Cl from MF3Cl as a radical, in the gas", "Loss of X from TiF3X as a radical, in the gas", "Loss of Cl from TiClZ3 as a radical, in the gas", "Loss of Cl from TiClₙF₄₋ₙ as a radical, in the gas"], "method": {"program": "The DFT code, in Gaussian basis sets, with all electrons and scalar relativity (X2C).", "structures": "Shapes, conformers and spins were searched with the learned potential OrbMol-v2. The lowest few of each spin were then relaxed in PBE0-D3(BJ), which also gave the harmonic vibrations. That used x2c-TZVPPall on C and H, and the energies' basis on other atoms.", "energies": "Single points on those structures, each with a search for lower electronic states, in x2c-TZVPPall (quadruple zeta from K on) with added diffuse functions, and with no counterpoise correction. Open shells are unrestricted, and so is a singlet where that lowers it. Each species has the spin that is lowest in ωB97M-V, which is the main method. ωB97M(2) is a double hybrid. Its second-order term can fail badly for a partly filled d shell, above all in the first row.", "CCSD(T)": "On restricted Hartree–Fock orbitals, in x2c-TZVPPall, plus MP2's change on going to x2c-QZVPPall with added diffuse functions. Hf to Hg instead have cc-pwCVTZ-PP and cc-pwCVQZ-PP, with core potentials. The valence is correlated, with any shells just under it, and the rest is frozen. It isn't extrapolated to a complete basis.", "thermal_terms": "An ideal gas at 1 bar, of rigid rotors with PBE0-D3(BJ)'s unscaled harmonic vibrations. The entropy of modes under about 100 cm⁻¹ is damped by Grimme's formula. Only one conformer counts, so entropies and free energies of floppy molecules are rough. All the methods share these terms, and the spin–orbit shift.", "charges_and_bond_orders": "Intrinsic charges and spin populations come from the DFT code's own form of intrinsic atomic orbitals, and bond orders are Wiberg–Mayer indices in similar orbitals.", "spin_orbit_coupling": "Only degenerate radicals' first-order lowering is counted, from their PBE0 orbitals, or for a free atom from the DFT code's built-in PBE atom."}, "check_against_measurements": "On 30 measured transition metals' bond enthalpies (nearly all to F, Cl or methyl, and none of them to Zr or Hf), ωB97M-V is off by a mean of 18 kJ/mol (4.8%), and passes the marks that were set beforehand. Its changes between like molecules are 23% off, and 47 of the 49 clear ones have the right sign. The other methods' mean errors are PBE0-D3(BJ) 3.7%, r²SCAN-D4 6.2%, ωB97M(2) 5.3%, CCSD(T) 3.8% on 25. CCSD(T)'s leaves out 1 case with a free Cu atom or opposed spins, withheld by a rule made after this check showed that such values can be far off.", "check_of_the_search": "Of 139 random reactions that were searched again, with 2.5 times the effort and other random starts, 0 of 263 species and 2 of 32 saddles came out over 4 kJ/mol lower. The largest fall in a barrier was 41 kJ/mol (13%). The reaction enthalpies moved by a mean of 0.1 kJ/mol (0.04%). That leaves out 1 whose repeat hadn't ended.", "products_less_reactants": {"enthalpy_at_298_K_kJ_per_mol": {"ωB97M-V": 380.6, "PBE0-D3(BJ)": 391.6, "r²SCAN-D4": 427.0, "ωB97M(2)": 392.9, "CCSD(T)": 387.9}, "agreement": "The 5 values agree on its sign. They span 46 kJ/mol, or 12% of ωB97M-V's.", "its_parts_kJ_per_mol": {"ωB97M-V electronic energy": 387.8, "spin–orbit shift": -3.7, "PBE0-D3(BJ) zero-point energy": -6.7, "heating to 298 K": 3.2}, "PBE0-D3(BJ)_entropy_at_298_K_J_per_mol_K": 137, "ωB97M-V_Gibbs_energy_at_1_bar_kJ_per_mol": {"298 K": 340, "500 K": 312, "700 K": 285}, "D3(BJ)_dispersion's_part_of_PBE0's_value_kJ_per_mol": 4.9}, "the_broken_bond_in_PBE0-D3(BJ)": {"ligand": "Cl", "distances_Å": {"Ti–Cl": 2.178}, "bond_order": 1.03, "relaxed_force_constant_N_per_m": 269, "ligand's_intrinsic_charge_e": -0.35, "ligand's_Bader_charge_e": -0.54, "electronic_energy_to_part_the_unrelaxed_fragments_kJ_per_mol": 432, "their_relaxation_afterwards_kJ_per_mol": {"the rest": -33, "the ligand": 0}}, "ceilings_on_the_rate": {"method": "A rough ceiling, as no path was searched: the equilibrium constant, times the rate at which the two products would rejoin if every collision of hard spheres 5 Å across did so, and at most kT/h. A barrier to rejoining, a change of spin or the need to line up makes the real rate lower, perhaps by powers of ten. It's the forward rate alone, in the high-pressure limit, so a small molecule at a reactor's pressure can be far slower, and a surface far faster. The rates aren't checked against measurements, and an error of 10 kJ/mol changes one 8-fold at 300 °C. The methods share their entropies, whose error can be tenfold too, and isn't in the spread.", "200 °C": {"log10_of_the_rate_per_s": {"ωB97M-V": -25.0, "PBE0-D3(BJ)": -26.2, "r²SCAN-D4": -30.1, "ωB97M(2)": -26.4, "CCSD(T)": -25.8}, "spread_across_methods_in_powers_of_ten": 5.1, "in_ωB97M-V": {"set_by": "the products' parting", "ΔH_kJ_per_mol": 381, "log10_of_the_prefactor_of_exp(−ΔH/RT)_per_s": 17.0}}, "300 °C": {"log10_of_the_rate_per_s": {"ωB97M-V": -17.7, "PBE0-D3(BJ)": -18.7, "r²SCAN-D4": -22.0, "ωB97M(2)": -18.9, "CCSD(T)": -18.4}, "spread_across_methods_in_powers_of_ten": 4.2, "in_ωB97M-V": {"set_by": "the products' parting", "ΔH_kJ_per_mol": 381, "log10_of_the_prefactor_of_exp(−ΔH/RT)_per_s": 17.0}}, "400 °C": {"log10_of_the_rate_per_s": {"ωB97M-V": -12.6, "PBE0-D3(BJ)": -13.5, "r²SCAN-D4": -16.2, "ωB97M(2)": -13.6, "CCSD(T)": -13.2}, "spread_across_methods_in_powers_of_ten": 3.6, "in_ωB97M-V": {"set_by": "the products' parting", "ΔH_kJ_per_mol": 381, "log10_of_the_prefactor_of_exp(−ΔH/RT)_per_s": 16.9}}}, "species": [{"species": "TiF3Cl", "name": "chlorotrifluorotitanium", "formula": "ClF3Ti", "spin": "singlet", "starts_relaxed": {"by the learned potential": 16, "by DFT, until clearly higher": 3}, "in_PBE0-D3(BJ)": {"bonds_to_the_centre": [{"ligand": "F", "count": 3, "distances_Å": {"Ti–F": 1.737}, "bond_order": 0.92, "relaxed_force_constant_N_per_m": 476, "ligand's_intrinsic_charge_e": -0.43}, {"ligand": "Cl", "count": 1, "distances_Å": {"Ti–Cl": 2.178}, "bond_order": 1.03, "relaxed_force_constant_N_per_m": 269, "ligand's_intrinsic_charge_e": -0.35}], "angles_degrees": {"Cl–Ti–F": [110], "F–Ti–F": [109]}, "centre's_charge_e": {"intrinsic": 1.65, "Bader": 2.38}, "dipole_moment_D": 0.15, "highest_filled_level_eV": -10.21, "orbital_gap_eV": 6.94, "zero_point_energy_kJ_per_mol": 22.6, "entropy_at_298_K_J_per_mol_K": 330, "strongest_harmonic_infrared_bands_[cm⁻¹,km/mol]": [[158, 3], [207, 26], [484, 93], [749, 155], [804, 448]], "atoms_Å": "Ti 0.000 0.000 0.000; F 1.271 -0.947 -0.711; F 0.531 1.647 0.148; F -0.370 -0.626 1.577; Cl -1.774 -0.090 -1.260"}}, {"species": "TiF3", "name": "titanium trifluoride", "formula": "F3Ti", "spin": "doublet", "⟨S²⟩_in_ωB97M-V": 0.751, "starts_relaxed": {"by the learned potential": 16, "by DFT, until clearly higher": 5}, "in_PBE0-D3(BJ)": {"bonds_to_the_centre": [{"ligand": "F", "count": 3, "distances_Å": {"Ti–F": 1.77}, "bond_order": 0.83, "relaxed_force_constant_N_per_m": 420, "ligand's_intrinsic_charge_e": -0.52}], "angles_degrees": {"F–Ti–F": [120]}, "centre's_charge_e": {"intrinsic": 1.55, "Bader": 2.05}, "centre's_intrinsic_spin_population": 1.03, "dipole_moment_D": 0.0, "highest_filled_level_eV": -7.24, "orbital_gap_eV": 4.79, "zero_point_energy_kJ_per_mol": 15.9, "entropy_at_298_K_J_per_mol_K": 301, "strongest_harmonic_infrared_bands_[cm⁻¹,km/mol]": [[106, 44], [178, 24], [767, 549]], "atoms_Å": "Ti 0.000 0.000 0.000; F -0.369 0.839 -1.515; F -1.236 -0.137 1.259; F 1.605 -0.702 0.255"}}, {"species": "Cl", "name": "chlorine atom", "formula": "Cl", "smiles": "[Cl]", "spin": "doublet", "⟨S²⟩_in_ωB97M-V": 0.752}], "run_times": ["search over shapes, conformers and spins, with the learned potential OrbMol-v2, 2 runs (4 to 5 atoms): 15 to 18 s each on 4 vCPUs (AMD EPYC).", "PBE0-D3(BJ) relaxations and vibrations, in the DFT code, 3 runs (1 to 5 atoms): 5 to 388 s each on 4 vCPUs (AMD EPYC, Intel Xeon).", "single points in four functionals, with PBE0's charges and bond orders, in the DFT code, 3 runs (1 to 5 atoms): 7 to 85 s each on 4 vCPUs (AMD EPYC, Intel Xeon).", "CCSD(T) in a triple-zeta basis, and MP2 in a quadruple-zeta one, in the DFT code, 2 runs (4 to 5 atoms): 37 to 79 s each on 8 vCPUs (AMD EPYC).", "CCSD(T) in a triple-zeta basis, and MP2 in a quadruple-zeta one, in the DFT code (1 atoms): 4 s on 4 vCPUs (AMD EPYC).", "PBE0-D3(BJ) single points of the two unrelaxed fragments, in the DFT code (4 atoms): 13 s on 4 vCPUs (AMD EPYC)."]}